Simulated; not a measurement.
{"material": "amorphous Al₇₀B₂₅Zr₅ oxynitride with 23% N", "nominal_atomic_percent": {"Al": 29.56, "B": 10.56, "N": 13.29, "O": 44.48, "Zr": 2.11}, "how_its_cells_were_made": "The learned potential PET-MAD-S 1.6 cooled 6 melts of about 98 atoms (starting temperature 3200 to 4000 K) at 89 to 110 K/ps, with its pressure corrected to DFT's, to 45% of their starting temperature, and then to 300 K in a few ps. VASP, in r²SCAN+rVV10 without spin, then relaxed each glass's atoms and volume at 0 K. Springs kept the hot anions from pairing. So fast a quench leaves more disorder than a real glass has, and the composition may really crystallise or unmix.", "cell": "Number 4 of 6. One cell's values scatter about the glass's.", "atoms_in_the_cell": {"Al": 28, "B": 11, "N": 13, "O": 43, "Zr": 2}, "structure": {"method": "A learned potential's quench, last relaxed in r²SCAN+rVV10 by our DFT code.", "cubic_cell_side_angstrom": 10.058, "positions_angstrom": {"Al": [[3.95, 8.37, 8.18], [3.09, 1.33, 2.92], [3.61, 9.63, 5.3], [7.03, 6.07, 4.26], [2.8, 5.42, 7.74], [7.4, 4.24, 9.52], [5.86, 1.62, 4.42], [3.54, 0.99, 9.92], [8.23, 1.77, 1.75], [8.35, 9.15, 0.71], [9.93, 6.97, 4.6], [3.94, 6.5, 3.58], [7.77, 4.48, 6.78], [6.56, 1.71, 9.65], [8.75, 2.11, 4.68], [4.61, 2.84, 7.68], [5.21, 9.01, 0.48], [4.86, 4.59, 0.05], [1.71, 1.03, 7.76], [2.22, 8.26, 2.95], [0.95, 7.79, 7.69], [4.91, 4.1, 5.4], [1.16, 1.72, 5.2], [6.86, 6.92, 9.13], [6.29, 9.44, 7.2], [7.43, 8.31, 3.07], [0.14, 9.97, 3.04], [1.13, 2.43, 0.92]], "B": [[8.44, 7.99, 6.1], [0.4, 5.24, 6.37], [6.74, 1.67, 6.58], [9.56, 6.85, 9.95], [5.04, 4.25, 2.74], [9.09, 5.95, 2.23], [9.18, 2.58, 7.31], [4.87, 9.24, 3.16], [6.52, 5.95, 1.82], [0.69, 9.91, 9.58], [0.37, 4.01, 8.55]], "N": [[9.69, 5.94, 0.95], [4.49, 0.47, 3.8], [8.11, 7.52, 4.77], [6.35, 5.67, 0.44], [5.54, 5.67, 2.96], [7.73, 6.37, 2.52], [5.46, 2.43, 6.12], [2.53, 6.5, 2.38], [8.03, 2.55, 6.37], [1.07, 4.78, 7.54], [5.63, 8.21, 8.85], [5.72, 3.32, 9.06], [9.05, 3.53, 8.36]], "O": [[9.14, 5.28, 6.07], [5.23, 0.77, 0.33], [6.62, 1.02, 7.94], [9.83, 5.61, 3.35], [6.73, 8.57, 1.31], [3.28, 1.8, 8.33], [2.44, 2.45, 4.14], [1.48, 3.92, 1.96], [1.06, 3.71, 9.69], [0.38, 1.96, 6.98], [9.87, 0.72, 4.59], [3.37, 5.36, 9.44], [7.5, 1.92, 3.44], [8.58, 9.51, 2.51], [9.98, 1.64, 1.99], [0.13, 9.25, 0.54], [1.94, 10.04, 2.9], [0.94, 9.46, 8.26], [7.57, 3.07, 0.79], [8.45, 7.64, 9.67], [9.87, 7.86, 6.33], [1.19, 5.9, 5.39], [6.5, 5.01, 5.56], [7.64, 8.35, 7.09], [2.82, 1.79, 1.24], [7.9, 0.73, 0.29], [0.64, 6.9, 9.18], [0.54, 8.21, 3.54], [4.39, 3.96, 1.61], [4.2, 8.82, 2.01], [7.33, 5.5, 8.17], [1.11, 1.16, 9.58], [6.77, 0.5, 5.67], [4.54, 9.23, 6.72], [3.33, 9.33, 9.53], [2.27, 0.53, 6.05], [3.96, 4.37, 6.97], [0.15, 3.2, 4.68], [5.26, 3.3, 3.72], [3.3, 8.06, 4.42], [2.68, 7.25, 7.54], [5.82, 8.47, 3.76], [3.57, 5.05, 4.54]], "Zr": [[1.74, 5.55, 0.79], [1.62, 4.43, 3.87]]}}, "density": {"method": "The volume that VASP's r²SCAN+rVV10 gave after the learned potential's quench.", "known_error": "It was 4% from the measured density (root mean square) in 45 oxide glasses and dense films.", "g_per_cm3": 3.14}, "thermal_conductivity": {"method": "Calculated by the harmonic theory of Allen and Feldman, in r²SCAN+rVV10 without spin, by our plane-wave PAW DFT code. That relaxed the cell's atoms again at its volume, to 0.003 eV/Å, and found its force constants by perturbation theory, at 500 eV and Γ. They were interpolated to 4×4×4 wavevectors, with the long-ranged forces of the Born charges. A mode's diffusivity sums its couplings to the others by the heat flux, and we gave that sum's delta function a Gaussian's standard deviation of 1.7 meV, which is four spacings of the lower half of the modes. The modes have Bose–Einstein statistics, and the structure is frozen at every temperature. Anharmonicity, the long free paths of sound waves, any electrons' heat and a film's interfaces are left out.", "known_error": "It usually reads low, and it failed its check on films. For about 55 bulk oxide glasses at room temperature, it gave a median 0.8 of the measured value, and 0.65 to 1.1 for eight in ten. About a quarter of those were measured as diffusivities, which we multiplied by our own heat capacities. For 19 oxide and nitride films the median was 0.8 too, but that range was 0.5 to 1.6, and it predicted the changes between one laboratory's films no better than assuming none. In–Zn and In–Ga–Zn oxides read 0.45 to 0.75, and no oxide of Hf or Zr could be checked. Other temperatures are nearly unchecked, and the cold values can be much lower still, as Si₃N₄'s was at 100 K.", "at_300_k_w_per_m_k": 1.29, "along_x_y_and_z_at_300_k_w_per_m_k": [1.33, 1.16, 1.38], "by_temperature_w_per_m_k": {"100 K": 0.494, "150 K": 0.783, "200 K": 1.0, "250 K": 1.17, "300 K": 1.29, "400 K": 1.45, "500 K": 1.54, "600 K": 1.6}}, "dielectric_response": {"method": "Perturbation theory in r²SCAN+rVV10 by our DFT code, on a shifted 2×2×2 mesh, with the ions' part from the harmonic modes at Γ. One soft mode can dominate that part in a cell.", "known_error": "These weren't themselves checked against measurements. In 356 oxide cells both constants were a median 2% above those of a method in VASP, whose static constant erred by about 25% against measured oxides. That one was 1.6 to 1.8 times too high for five of nine films with much La or Zr, and only 0.4 to 0.6 of the four highest measured constants, those of Nb₂O₅, SrTa₂O₆, LaLuO₃ and a bismuth borate.", "electronic_dielectric_constant": 3.17, "static_dielectric_constant": 8.45, "mean_born_charges_e": {"Al": 2.81, "B": 2.12, "N": -2.17, "O": -1.92, "Zr": 4.37}}, "run_times": ["r²SCAN+rVV10 relaxation, perturbation theory with a field and Allen–Feldman sums in our DFT code (97 atoms): 299 s on 16 vCPUs (AMD EPYC)."]}